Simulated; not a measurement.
{"formula": "KCmMo2O8", "space_group": "I-4", "property": "band gap", "method": {"name": "HSE06, without phonons or spin–orbit coupling, but for the values that name the coupling", "program": "dft", "known_error": "We have no test on such magnets, and in our tests on four magnetic dioxides of actinides HSE06 missed the measured gap by 0.3 eV on average."}, "notes": ["Whether the gap is direct is judged in the zone of the magnetic cell, which is twice as large as the crystal's primitive cell and folds its bands.", "That is with the moments along c, and is only an estimate, since a magnet's band edges may be other states in the two methods.", "The remaining notes are on the crystal's structure and ground state.", "Nearly all the compounds of Cm from which the hull is built are copies of like elements' compounds, so a missing competing phase is likelier than usual.", "r²SCAN can choose the wrong magnetic order, or give one to a crystal that really has none."], "structure": {"cell": {"a": 5.37, "c": 11.821}, "sites": [["K", "2a", 0, 0, 0], ["Cm", "2c", 0, 0.5, 0.25], ["Mo", "2b", 0, 0, 0.5], ["Mo", "2d", 0, 0.5, 0.75], ["O", "8g", 0.1252, 0.2386, 0.4128], ["O", "8g", 0.1587, 0.7355, 0.8266]], "relaxed_in": "r²SCAN", "starting_structure": "a guess, made by putting other elements into another crystal's structure, with its cell estimated from like compounds, by learned potentials and a fit to DFT's volumes"}, "values": {"band_gap_eV": 4.73, "gap_type": "indirect", "least_direct_gap_eV": 4.81, "band_gap_with_spin_orbit_eV": 4.21}, "ground_state": {"method": "r²SCAN", "program": "dft", "energy_above_hull_meV_per_atom": 10, "band_gap_eV": 3.5, "band_gap_with_spin_orbit_eV": 2.98, "magnetic_order": "antiferromagnetic"}, "notes_on_the_results": {"notes": ["The gap with spin–orbit coupling is HSE06's, less the 0.52 eV that the coupling takes from the gap in r²SCAN on this structure.", "The remaining notes are on the crystal's structure and ground state.", "The crystal lies 10 meV per atom above another structure of this formula, one built by analogy with a form of KSmMo₂O₈, in space group Pbcn."]}, "run_times": {"this_property": ["HSE06 single point with band energies (24 atoms, 3×3×3 k-mesh, bands at 6 k-points, spin-polarised): 6.7 min on 16 vCPUs (Intel Xeon)."]}}